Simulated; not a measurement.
{"formula": "Tl2SiS3", "space_group": "P-1", "property": "band gap under pressure", "method": {"name": "r²SCAN+rVV10, from cells of slightly less and more volume with the shape and atoms relaxed, at 0 K", "program": "dft", "known_error": "In our tests of r²SCAN on nine mostly stiff crystals without moments, the gap's dE/d ln V was on average 1.0 eV from the measured one and its dE/dP 7 meV per GPa, though a soft crystal's error per GPa can be many times that."}, "notes": ["The slopes leave out spin–orbit coupling, which can change them.", "The remaining notes are on the crystal's structure and ground state.", "The gap in r²SCAN+rVV10 is typically 20 to 30% too narrow, by our tests.", "With spin–orbit coupling a gap in r²SCAN+rVV10 is usually too narrow, so it needn't be nearer the real one than the gap without."], "caution": "The crystal's structure or ground state is in some doubt; see the notes after the results.", "structure": {"cell": {"a": 6.549, "b": 6.681, "c": 8.328, "alpha": 68.2, "beta": 90.86, "gamma": 68.52}, "sites": [["Tl", "2i", 0.0592, 0.1115, 0.1713], ["Tl", "2i", 0.3112, 0.2574, 0.6098], ["Si", "2i", 0.4538, 0.4318, 0.1789], ["S", "2i", 0.1277, 0.5076, 0.2269], ["S", "2i", 0.2996, 0.7474, 0.5977], ["S", "2i", 0.479, 0.7511, 0.9962]], "relaxed_in": "r²SCAN+rVV10", "starting_structure": "a calculated one from the Materials Project"}, "values": {"gap_slope_with_pressure_meV_per_GPa": -136, "gap_slope_with_log_volume_eV": 2.9, "least_direct_gap_slope_with_log_volume_eV": 2.42, "hydrostatic_bulk_modulus_GPa": 21.3}, "ground_state": {"method": "r²SCAN+rVV10", "program": "dft", "energy_above_hull_meV_per_atom": 0, "band_gap_eV": 2.24, "band_gap_with_spin_orbit_eV": 2.11, "magnetic_order": "none"}, "notes_on_the_results": {"notes": ["With 2% less and more volume (steps of 0.02 in ln V), and the shape and atoms relaxed, the pressure changes by +0.45 and −0.40 GPa, which is a bulk modulus of 21.3 GPa. Each 1% of volume changes a by 0.54%, b by 0.32% and c by 0.22%, and the angles too.", "The r²SCAN+rVV10 gap changes by −59 meV when squeezed and by +57 meV when stretched, so dE/d ln V is 2.90 eV and dE/dP is −136.1 meV per GPa.", "The least direct gap changes by −50 meV when squeezed and by +47 meV when stretched, so its dE/d ln V is 2.42 eV and its dE/dP is −113.7 meV per GPa.", "The remaining notes are on the crystal's structure and ground state.", "Learned potentials relaxed some other structures of this formula and put them higher, and DFT didn't calculate them, so one may still be lower."]}, "run_times": {"this_property": ["r²SCAN+rVV10 relaxation in a fixed cell, 11 runs (12 atoms, 120 k-points): from 16 s (4 steps) to 39 s (6 steps) on 16 vCPUs (AMD EPYC), summing to 4.7 min.", "r²SCAN+rVV10 single point with band energies, 3 runs (12 atoms, 36 k-points, bands at 78 k-points): 9 s each on 16 vCPUs (AMD EPYC), summing to 27 s.", "Together these used 83 vCPU-minutes."]}}